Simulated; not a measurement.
{"formula": "SrBi4Fe4TiO15", "space_group": "Cm", "property": "Bader charges", "method": {"name": "r²SCAN+U (U = 2.5 eV on Fe and 1.4 eV on Ti), with Bader's analysis of the density", "program": "our DFT code", "known_error": "In our tests on over 100 crystals, our DFT code's and VASP's mean charges of an element differed by 0.01 e in the median, and by about 0.3 e at most, in perchlorates, where our DFT code's match a calculation with all the electrons."}, "notes": ["Sites are numbered by element in the order of the structure's list, and are given only where an element's atoms differ by 0.05 e or more.", "A Bader charge is not an oxidation state: in a salt it's usually smaller, and in an alloy it also counts how the atoms share the space.", "Our own script averages the atoms' charges, and gives any maximum of the density on a bond between two like atoms of a non-metal or metalloid to those atoms.", "The values leave out spin–orbit coupling.", "The remaining notes are on the crystal's structure and ground state.", "In our tests on oxides, the gap in r²SCAN with a U missed measured ones by 0.5 eV on average, and was about as often too wide as too narrow.", "With spin–orbit coupling a gap in r²SCAN+U is usually too narrow, so it needn't be nearer the real one than the gap without.", "r²SCAN+U can choose the wrong magnetic order, or give one to a crystal that really has none."], "caution": "The crystal's structure or ground state is in some doubt; see the notes after the results.", "structure": {"cell": {"a": 5.363, "b": 26.678, "c": 4.736, "beta": 92.77}, "sites": [["Sr", "2a", 0.0071, 0, -0.0858], ["Bi", "4b", 0.0333, 0.3996, 0.8565], ["Bi", "4b", 0.0328, 0.2009, 0.8597], ["Fe", "4b", -0.0173, 0.0988, 0.4375], ["Fe", "4b", 0.4782, 0.1998, 0.4329], ["Ti", "2a", 0.4802, 0, 0.441], ["O", "2a", 0.4925, 0, 0.0679], ["O", "4b", 0.2194, 0.152, 0.5638], ["O", "4b", 0.2226, 0.3514, 0.5663], ["O", "4b", 0.2288, 0.2502, 0.569], ["O", "4b", 0.2284, 0.4501, 0.5747], ["O", "4b", 0.2425, 0.05, 0.5405], ["O", "4b", 0.4342, 0.4023, 0.0481], ["O", "4b", 0.4435, 0.2011, 0.0427]], "relaxed_in": "r²SCAN+U (U = 2.5 eV on Fe and 1.4 eV on Ti)", "starting_structure": "a calculated one from the Materials Project"}, "values": {"mean_charges_e": {"Sr": 1.64, "Bi": 1.93, "Fe": 1.87, "Ti": 2.31, "O": -1.28}, "charges_of_unlike_sites_e": {"O1": -1.25, "O2": -1.27, "O3": -1.27, "O4": -1.27, "O5": -1.29, "O6": -1.31, "O7": -1.28, "O8": -1.26}, "mean_basin_volumes_Å3": {"Sr": 16.7, "Bi": 19.3, "Fe": 8.4, "Ti": 7.4, "O": 13.6}}, "ground_state": {"method": "r²SCAN+U", "program": "our DFT code", "energy_above_hull_meV_per_atom": 23, "magnetic_order": "antiferromagnetic"}, "notes_on_the_results": {"notes": ["The remaining notes are on the crystal's structure and ground state.", "The crystal's relaxation moved far from the starting structure."]}, "run_times": {"this_property": ["Our DFT code, r²SCAN+U single point with Bader charges (25 atoms, 120 k-points, spin-polarised): 1.9 min on 16 vCPUs (AMD EPYC)."]}}